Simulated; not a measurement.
{"formula": "SrCaSn2O6", "space_group": "Pmn2_1", "property": "vacancy", "of": {"defect": "O vacancy", "site": ["O", "2a", 0, 0.2821, 0.5675], "charge": 0}, "method": {"name": "r²SCAN supercell, relaxed in a fixed cell", "program": "dft", "known_error": "In 25 pure metals the vacancy's energy was 0.3 eV from the measured one on average and up to 1.1 eV off, and O's in twelve oxides 0.8 eV and up to 1.9; no alloy or metallic compound was checked, and of magnetic compounds only two oxides, whose O vacancies were 0.3 and 0.9 eV too high."}, "notes": ["It is in a supercell of 80 atoms that repeats every 11.2 Å.", "In the compound the chemical potential of O is at most its element's, and wherever it is lower, the vacancy costs less by as much.", "Only the neutral defect was calculated, though in a crystal with a gap a charged one may cost less.", "An element's sites are numbered in the order in which the structure lists them.", "The values leave out spin–orbit coupling.", "The remaining notes are on the crystal's structure and ground state.", "The gap in r²SCAN is typically 20 to 30% too narrow, by our tests."], "structure": {"cell": {"a": 7.989, "b": 5.718, "c": 5.622}, "sites": [["Sr", "2a", 0, 0.218, 0], ["Ca", "2a", 0, 0.698, 0.4785], ["Sn", "4b", 0.2493, 0.7526, 0.9925], ["O", "2a", 0, 0.2821, 0.5675], ["O", "2a", 0, 0.7719, 0.8938], ["O", "4b", 0.2009, 0.9524, 0.2926], ["O", "4b", 0.2068, 0.4676, 0.2087]], "relaxed_in": "r²SCAN", "starting_structure": "a calculated one from the Open Quantum Materials Database"}, "values": {"formation_energy_with_its_atom_put_in_its_element_eV": 4.71, "the_same_with_no_atom_moved_eV": 4.91, "element_as": "O₂ molecules", "change_of_net_moment_muB": 0.0}, "ground_state": {"method": "r²SCAN", "program": "dft", "energy_above_hull_meV_per_atom": 10, "magnetic_order": "none"}, "notes_on_the_results": {"notes": ["Of the sites that DFT relaxed, the cheapest is O1.", "Relaxing moves the nearest atoms: 2 Sn by 0.14 Å inwards; 1 Ca by 0.12 Å outwards; 1 Sr by 0.05 Å outwards.", "The crystal's gap in r²SCAN is 2.91 eV, and the vacancy leaves 2.0 electrons in it, about 1.7 eV above the valence band.", "A learned potential (PET-OMat) gave DFT its first guesses, and found no other low minimum by pushing the atoms around this vacancy. Also relaxed: O4, 0.02 eV higher (its largest move is Ca's 0.18 Å and its highest filled level lies about 1.7 eV above the valence band); O3, 0.05 eV higher (its largest move is O's 0.18 Å and its highest filled level lies about 1.6 eV above the valence band); O2, 0.07 eV higher (its largest move is Ca's 0.14 Å and its highest filled level lies about 1.6 eV above the valence band)."]}, "run_times": {"this_property": ["The learned potential PET-OMat, relaxations of a supercell with a vacancy (79 atoms, 4 defect positions): 67 s on 16 vCPUs (AMD EPYC).", "r²SCAN relaxation in a fixed cell, 5 runs (8 k-points): from 23 s (80 atoms, 5 steps) to 38 s (79 atoms, 6 steps) on 16 vCPUs (AMD EPYC), summing to 2.5 min.", "r²SCAN single point, 16 runs (79 atoms): from 15 s (8 k-points) to 54 s (16 k-points) on 16 vCPUs (AMD EPYC), summing to 8.3 min.", "r²SCAN single point, 2 runs (20 atoms): 16 s (32 k-points) and 18 s (64 k-points) on 4 vCPUs (AMD EPYC).", "Together these used 3.2 vCPU-hours.", "Its runs, timed or not, include those on the perfect crystal, but not any shared ones behind its element's energy."]}}